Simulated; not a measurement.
{"formula": "Nb3Si", "space_group": "P4_2/n", "property": "dilute substitutional solute", "of": {"solute": "Ba"}, "method": {"name": "r²SCAN supercell, relaxed in a fixed cell and corrected for its strain", "program": "dft", "known_error": "In pure non-magnetic metals, plain r²SCAN missed 22 measured heats of solution by 0.13 eV on average and up to 0.5, 32 changes of volume by 0.6 Å³ and up to 3.8, with transition metals' the worst, and 18 bindings with a vacancy by 0.07 eV and up to 0.2, and all three heats at saturation were 0.3 to 0.7 eV too high; no compound was checked."}, "notes": ["One atom of Ba took the place of one of Nb or Si in a supercell of 64 atoms that repeats every 10.4 Å, and the atoms were relaxed in the fixed cell. Each of four unlike sites was calculated.", "An element's sites are numbered in the order in which the structure lists them."], "structure": {"origin_choice": 2, "cell": {"a": 10.227, "c": 5.206}, "sites": [["Nb", "8g", 0.0363, 0.5602, 0.2351], ["Nb", "8g", 0.1042, 0.2335, 0.0239], ["Nb", "8g", 0.153, 0.6652, 0.7157], ["Si", "8g", 0.0444, 0.2216, 0.5303]], "relaxed_in": "r²SCAN", "starting_structure": "a measured one from the Crystallography Open Database"}, "values": {"replaces": "Nb", "site": ["Nb", "8g", 0.153, 0.6652, 0.7157], "heat_of_solution_from_its_element_eV": 4.88, "chemical_potential_of_the_replaced_atom_for_that_heat_from_its_element_eV": 0.0, "heat_of_solution_at_saturation_eV": 4.88, "change_of_volume_Å3_per_solute_atom": 12.1}, "ground_state": {"method": "r²SCAN", "program": "dft", "energy_above_hull_meV_per_atom": 11, "magnetic_order": "none"}, "notes_on_the_results": {"notes": ["Its heat of solution on Nb3 is 4.88 eV, counted from bcc Ba (space group Im-3m). That is for the growth of the host that favours the solute most, with a chemical potential, counted from the element at 0 K, of 0.00 eV for Nb, in equilibrium with elemental Nb. The heat would be 5.16 eV on Nb1, 5.25 eV on Nb2 and 5.96 eV on Si, in the growth that favours each. None of the compounds of Ba that were calculated would form first in that growth, so the heat at saturation is the same. The higher the heat at saturation, the less dissolves.", "With the Ba on Nb3, relaxing moves the nearest atoms: 2 Si by 0.22 Å outwards on average; 5 Nb by 0.01 to 0.12 Å outwards. The Ba ends 0.10 Å off the site, and as nearest neighbours has 8 Nb at 2.66 to 3.24 Å and 2 Si at 2.86 Å. By the cell's stress and the host's bulk modulus, each atom of Ba would swell the crystal by 12.1 Å³, or 71% of a mean atom's volume. For the fixed cell's strain, 0.05 eV has been taken off its energy there. For a large misfit, larger cells changed the heats by up to 0.2 eV in our three tests, and may change them by more. One Nb lies 7.3 Å away, about as far as the supercell reaches, yet its bond to one Nb, which is 5.0 Å from the defect, goes from 2.91 to 2.80 Å. So the distortion may be that of the defect and its copies together, and a lone one's may differ. This state has no moments, and no run started with one on the solute.", "On Nb1 the Ba would change the volume by +11.8 Å³, and has 7 Nb at 2.75 to 3.26 Å and 3 Si at 2.84 to 3.11 Å. On Nb2 it would change the volume by +14.1 Å³, and has 8 Nb at 2.81 to 3.34 Å and 4 Si at 2.81 to 2.94 Å. On Si it would change the volume by +10.9 Å³, and has 9 Nb at 2.67 to 3.25 Å.", "No site between the atoms was calculated. Each cell was relaxed again after the Ba had been pushed 0.3 Å off its place, so that no symmetry could hold it. That gained no more than 0.02 eV. A lower form may still have been missed. Zero-point motion and the entropy of vibrations are left out."]}, "run_times": {"this_property": ["Choice of a supercell: 3 s on 16 vCPUs (AMD EPYC).", "r²SCAN single point, 11 runs: from 27 s (32 atoms, 320 k-points) to 5.5 min (64 atoms, 160 k-points) on 16 vCPUs (AMD EPYC), summing to 33 min.", "r²SCAN relaxation in a fixed cell, 12 runs (64 atoms, 3×3×3 k-mesh): from 88 s (5 steps) to 2.5 min (8 steps) on 16 vCPUs (AMD EPYC), summing to 24 min.", "Together these used 15 vCPU-hours.", "Its runs, timed or not, include those on the perfect crystal, but not any shared ones behind its elements' energies and its competing phases."]}}